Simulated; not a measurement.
{"formula": "MgAgAl", "space_group": "Pnma", "property": "relaxed structure and formation energy", "method": {"name": "r²SCAN", "program": "dft", "known_error": "On alloys and other crystals with few anions or none in our tests, it missed measured formation enthalpies by 0.05 eV per atom and volumes by 1.5% on average. Its competing phases and elements may have used any of our builds. Put on one zero, their energies agreed within 0.13 meV per atom in nine of ten, but about one magnetic run in fifty ended in another state."}, "notes": ["A learned potential took the relaxation's first steps, and DFT finished it. No distortion of lower symmetry was looked for, except any that an order of spins or orbitals brings, so the crystal may be unstable against one.", "The hull is built from a list of measured and predicted phases of these elements, in the same method. Most of those were relaxed by a learned potential and then loosely by DFT, which in a few left the potential's cell as it was.", "In our tests the cohesive energies of 22 transition metals missed by 0.4 eV per atom on average, and a compound carries its elements' errors in proportion.", "The states at the Fermi level are averaged over about 0.1 eV.", "The formation energy is relative to hcp Mg, fcc Ag and fcc Al."], "values": {"formation_energy_eV_per_atom": -0.126, "energy_above_hull_meV_per_atom": 27, "cohesive_energy_eV_per_atom": 2.85, "band_gap_eV": 0.0, "states_at_fermi_level_per_eV_per_atom": 0.28, "unenhanced_sommerfeld_coefficient_mJ_per_K2_per_mol_of_atoms": 0.67, "density_g_per_cm3": 4.83, "volume_Å3_per_atom": 18.24, "magnetic_order": "none", "dimensions_of_bonding": 3, "is_polar": false, "nearest_neighbours_Å": {"Ag–Al": 2.62, "Mg–Ag": 2.84}, "neighbours": {"Mg": "5 Ag (2 at 2.84, 2 at 2.88 and 1 at 2.98 Å), 4 Al (1 at 2.98, 2 at 3.04 and 1 at 3.11 Å) and 4 Mg (2 at 3.42 and 2 at 3.50 Å)", "Ag": "4 Al (1 at 2.62, 1 at 2.65 and 2 at 2.72 Å) and 5 Mg (2 at 2.84, 2 at 2.88 and 1 at 2.98 Å)", "Al": "4 Ag (1 at 2.62, 1 at 2.65 and 2 at 2.72 Å), 2 Al at 2.85 Å and 4 Mg (1 at 2.98, 2 at 3.04 and 1 at 3.11 Å)"}, "shortest_distances_of_other_pairs_Å": {"Ag–Ag": 3.44}, "lowest_mixture_of_other_formulas": [{"formula": "Mg5Ag6Al", "space_group": "Immm", "share_of_atoms": 0.5, "formation_energy_eV_per_atom": -0.197, "structure_is_from": "Alexandria"}, {"formula": "Mg3Ag2Al", "space_group": "Fd-3m", "share_of_atoms": 0.25, "formation_energy_eV_per_atom": -0.174, "structure_is_by_analogy": true}, {"formula": "Al", "share_of_atoms": 0.25}], "energy_above_that_mixture_meV_per_atom": 15}, "structure": {"cell": {"a": 6.201, "b": 4.259, "c": 8.289}, "sites": [["Mg", "4c", 0.0511, 0.25, 0.1628], ["Ag", "4c", 0.2611, 0.25, 0.8397], ["Al", "4c", 0.1465, 0.25, 0.5314]], "relaxed_in": "r²SCAN", "before_relaxation": {"source": "a calculated one from the Open Quantum Materials Database", "space_group": "Pnma", "cell": {"a": 6.219, "b": 4.31, "c": 8.224}, "sites": [["Mg", "4c", 0.0549, 0.25, 0.1661], ["Ag", "4c", 0.2544, 0.25, 0.8436], ["Al", "4c", 0.1469, 0.25, 0.5319]]}}, "notes_on_the_results": {"notes": ["The crystal lies 27 meV per atom above another structure of this formula, one from our own calculations in space group Cmcm. That structure has a formation energy of −0.153 eV per atom and 18.0 Å³ per atom, and is listed with 12 atoms in its primitive cell. On its own mesh of k-points, that structure's gap is zero in r²SCAN.", "No lower state came from starting with parallel spins.", "Its electrons could fill whole bands, but these overlap the next by at least 1.93 eV."]}, "run_times": {"relaxation_and_ground_state": ["The learned potential PET-MAD, first guess at the structure, which DFT may not use (12 atoms): 10 s on 4 vCPUs (AMD EPYC).", "r²SCAN single point, 5 runs (12 atoms): from 8 s (144 k-points, spin-polarised, light settings) to 22 s (400 k-points) on 4 vCPUs (AMD EPYC), summing to 69 s.", "r²SCAN relaxation, 2 runs (12 atoms): 10 s (200 k-points, 6 steps) and 13 s (400 k-points, 5 steps) on 16 vCPUs (AMD EPYC).", "r²SCAN single point with band energies (12 atoms, 210 k-points, bands at 205 k-points): 10 s on 16 vCPUs (AMD EPYC).", "Together these used 14 vCPU-minutes."]}}